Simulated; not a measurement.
{"material": "amorphous SiO₂/largely crystalline HfO₂ with an oxide layer of 50% Lu and 50% Mo", "family": "dipole layers between amorphous silica and largely crystalline hafnia", "design": {"dopant": "Lu", "codopant": "Mo", "share": 50}, "added_cations_1e14_per_cm2": {"Lu": 3.63, "Mo": 3.63}, "method": "Learned potentials made this structure. NEP89 quenched the two films, and PET-MAD relaxed them, and then, with every mass set to 25 u, melted the middle of the stack at 5000 K, held it at 3200 K for 4.5 ps, cooled it to 1400 K in 9 ps and then to 100 K, and relaxed it. r²SCAN at 500 eV (PAW, Γ point, dipole correction) then relaxed it for up to 12 steps, towards 0.12 eV/Å. Atoms tagged 0 stayed where the potentials put them, and those tagged 2 moved as one body. The undoped stacks' and crystalline oxides' values were calculated beforehand in the DFT code, with the same PAW files. A threshold shift is the vacuum step of a blank, which is the same stack with a layer of HfO₂, less this stack's.", "check_against_measurements": "This method missed its check: for six elements, differences between mean shifts were 0.32 V off, where 0.25 was allowed and predicting no change gives 0.44. That supports a large change's direction, and not its size. The other quantities are unchecked. No measured shift was compared for Lu. No measured shift was compared for Mo.", "limits": "There is no silicon channel, gate metal or fixed charge, and the layer was put at the interface by hand. The potentials have no explicit long-range electrostatics. PET-MAD's energies favour large dipoles more than r²SCAN's do, so it probably exaggerates differences between layers. The slab's free faces can set its gap. The melt's height is fixed by an assumed volume for each oxide, which the added thickness mostly repeats.", "note": "This is one small glass. Its step scatters from glass to glass by 0.6 to 1.2 V, depending on the layer, so only the mean of many is a prediction. A state's shares are as the DFT code divides it among the atoms, and another division would give other shares.", "zero_of_the_shifts": "The blank only adds HfO₂ to HfO₂, which should shift nothing, yet its vacuum step lies 0.26 ± 0.05 V from that of the stack with no layer, for an unknown cause. So the zero of these shifts is unsure by about that much, and those from the blank were mostly more negative than the measured ones. This layer's mean shift is negative from the blank and positive from the stack with no layer, so the calculation doesn't show which way it moves a threshold.", "threshold_shift_of_all_cells_V": {"mean": -0.122, "standard_error": 0.081, "cells": 127, "mean_from_the_stack_with_no_layer": 0.147}, "r2SCAN": {"vacuum_step_hafnia_less_silica_eV": -2.264, "slab_gap_eV": 2.28, "highest_filled_state_shares": {"Si": 0.04, "O": 0.91, "Hf": 0.0, "Mo": 0.0, "Lu": 0.05}, "lowest_empty_state_shares": {"Si": 0.02, "O": 0.39, "Hf": 0.0, "Mo": 0.58, "Lu": 0.01}, "threshold_shift_V": 0.724, "largest_force_left_eV_per_angstrom": 0.066, "dopants": {"Lu": {"effective_coordination_number": 4.82, "oxygen_bond_angstrom": 2.171, "share_of_its_oxygens_on_Si": 0.25, "share_of_its_oxygens_on_Hf": 0.38}, "Mo": {"effective_coordination_number": 4.1, "oxygen_bond_angstrom": 1.789, "share_of_its_oxygens_on_Si": 0.24, "share_of_its_oxygens_on_Hf": 0.24}}, "Si_O_Si_bridges": 42, "oxygens_on_one_Si": 12, "O_O_bonds": 0}, "structure_from_the_learned_potentials": {"cell_angstrom": [10.5, 10.5, 31.0], "elements": "Si O Si O O O O Si Si Si O Si Si O O O O O Si O O O Si Si O O Si O O Si Si O Si O O O O O Si O O Si O O O O O Si Si O O O O Si Si O O O O O O Si Si O O O O Si O Si O O O Hf Hf O Hf Hf O Hf Hf O O O O O O O O O Hf Hf Hf O O O O O O O Hf Hf Hf Hf O O O O Hf O O O Hf O O Hf O O O O O Hf O O O O O Hf O O O O Hf O Hf Hf Hf Hf O O O O O Hf Mo Mo Lu O O O O O O O O O O Mo O Lu O Lu O O O O Mo Lu O O", "tags": "11111001000011011001110101010110000100111000010100101100000111001011101122211121121121111122211112121112121211111212221211212212111211111211122111111111111111111111111111", "positions_angstrom": [[6.044, 5.886, 9.811], [8.711, 9.599, 12.636], [1.949, 4.097, 11.023], [2.98, 0.201, 12.62], [7.137, 0.322, 10.092], [4.228, 0.771, 6.43], [3.615, 0.023, 8.785], [10.21, 5.958, 10.511], [8.544, 1.323, 6.546], [1.654, 8.799, 7.051], [7.317, 7.693, 6.528], [6.32, 3.353, 6.583], [7.764, 4.448, 11.388], [7.22, 3.121, 10.638], [10.498, 6.438, 8.972], [1.509, 3.237, 16.153], [7.992, 4.247, 12.983], [3.289, 8.769, 6.882], [4.272, 9.977, 7.4], [6.756, 5.72, 11.256], [8.451, 1.405, 12.888], [8.494, 7.831, 14.592], [1.027, 1.058, 6.262], [5.929, 2.941, 9.641], [3.034, 5.487, 8.448], [5.069, 1.772, 10.38], [7.544, 6.204, 7.17], [2.416, 7.459, 10.464], [8.376, 9.32, 8.411], [7.482, 0.135, 13.29], [4.041, 0.335, 17.212], [3.107, 3.1, 7.557], [0.102, 6.146, 7.392], [7.594, 2.522, 5.998], [7.888, 10.376, 6.131], [9.049, 4.838, 10.508], [9.104, 5.886, 6.863], [1.35, 9.315, 8.592], [1.933, 1.193, 11.997], [9.645, 0.312, 10.484], [0.825, 5.207, 11.419], [2.081, 4.222, 8.092], [1.308, 1.248, 7.867], [0.946, 4.78, 7.084], [2.177, 1.953, 5.484], [2.092, 2.834, 12.03], [8.712, 1.345, 8.191], [5.734, 0.345, 10.914], [7.343, 9.203, 7.131], [6.665, 4.953, 6.59], [3.477, 1.072, 15.944], [1.139, 9.95, 6.004], [6.12, 0.412, 12.518], [3.296, 6.253, 9.899], [8.544, 0.18, 9.315], [5.803, 9.532, 7.522], [6.145, 2.661, 8.061], [0.892, 7.412, 6.742], [7.179, 6.339, 8.749], [6.05, 2.909, 15.112], [1.5, 3.648, 9.51], [9.554, 0.469, 12.099], [2.012, 0.276, 8.979], [4.918, 3.121, 5.746], [3.291, 4.99, 10.981], [10.025, 1.533, 5.902], [1.764, 0.801, 10.432], [7.141, 8.512, 15.268], [5.371, 4.447, 9.499], [3.613, 2.255, 6.257], [4.807, 6.889, 9.839], [4.929, 9.495, 10.814], [2.1, 9.703, 23.667], [9.106, 8.032, 24.798], [0.367, 5.595, 23.189], [7.371, 5.261, 16.038], [9.186, 2.72, 22.637], [0.612, 1.629, 20.126], [9.116, 4.606, 23.695], [4.392, 4.295, 19.888], [5.339, 7.799, 20.951], [7.357, 6.787, 24.926], [4.623, 3.176, 17.955], [7.267, 0.879, 22.293], [5.604, 1.639, 24.372], [5.726, 5.224, 13.956], [0.338, 6.4, 21.23], [7.526, 0.444, 19.004], [4.384, 9.224, 17.218], [5.651, 0.716, 17.498], [3.847, 0.304, 24.205], [7.348, 0.303, 24.216], [5.604, 8.04, 24.791], [3.516, 8.749, 21.327], [2.423, 2.219, 20.686], [9.178, 1.721, 20.753], [9.79, 9.071, 20.962], [3.859, 9.226, 25.508], [9.742, 8.611, 17.957], [9.107, 1.636, 24.388], [8.197, 10.408, 20.755], [3.558, 0.298, 20.541], [1.548, 8.268, 21.126], [3.867, 5.598, 23.188], [3.911, 3.741, 22.082], [2.106, 1.64, 24.37], [9.21, 6.054, 19.218], [2.095, 7.133, 22.991], [3.212, 7.567, 17.778], [3.94, 1.161, 22.404], [8.095, 3.049, 17.937], [0.672, 8.582, 13.481], [2.129, 2.75, 22.656], [5.617, 4.612, 23.685], [0.389, 3.377, 19.079], [0.346, 0.302, 24.215], [5.597, 7.132, 22.985], [3.856, 6.785, 24.928], [5.864, 7.778, 14.654], [0.352, 9.222, 25.516], [5.434, 2.42, 20.45], [7.986, 5.022, 17.972], [7.346, 9.224, 25.516], [1.592, 10.212, 20.486], [2.116, 4.61, 23.686], [0.357, 6.781, 24.934], [7.399, 3.565, 22.222], [7.372, 5.596, 23.187], [0.381, 3.728, 22.087], [5.358, 9.924, 20.222], [0.228, 0.834, 18.296], [5.606, 9.704, 23.656], [6.344, 2.294, 18.629], [7.347, 8.515, 20.152], [0.808, 5.42, 18.804], [8.903, 7.226, 20.822], [5.634, 2.688, 22.579], [2.103, 8.035, 24.796], [3.276, 0.645, 18.6], [1.862, 7.448, 19.387], [0.48, 1.279, 22.425], [9.11, 7.128, 22.99], [9.1, 9.699, 23.67], [6.217, 9.334, 18.362], [4.528, 6.331, 14.591], [7.375, 3.968, 14.746], [10.194, 2.66, 17.077], [4.982, 7.557, 18.987], [2.701, 4.85, 19.173], [10.359, 6.08, 13.933], [8.802, 3.108, 15.274], [6.331, 4.633, 19.074], [1.876, 8.991, 16.977], [10.015, 4.861, 17.126], [4.329, 6.579, 16.404], [3.194, 4.956, 14.815], [9.692, 7.215, 11.464], [0.278, 9.77, 17.258], [10.092, 10.45, 15.834], [3.644, 3.12, 16.056], [3.623, 7.276, 13.405], [3.35, 8.766, 11.856], [0.47, 0.882, 12.664], [4.311, 5.996, 21.146], [7.228, 6.267, 21.326], [1.713, 6.251, 17.142], [9.805, 7.614, 13.287], [1.107, 5.164, 15.485], [7.194, 8.456, 16.871], [7.188, 10.082, 14.764]]}, "structure_after_r2SCAN": {"cell_angstrom": [10.5, 10.5, 31.0], "elements": "Si O Si O O O O Si Si Si O Si Si O O O O O Si O O O Si Si O O Si O O Si Si O Si O O O O O Si O O Si O O O O O Si Si O O O O Si Si O O O O O O Si Si O O O O Si O Si O O O Hf Hf O Hf Hf O Hf Hf O O O O O O O O O Hf Hf Hf O O O O O O O Hf Hf Hf Hf O O O O Hf O O O Hf O O Hf O O O O O Hf O O O O O Hf O O O O Hf O Hf Hf Hf Hf O O O O O Hf Mo Mo Lu O O O O O O O O O O Mo O Lu O Lu O O O O Mo Lu O O", "tags": "11111001000011011001110101010110000100111000010100101100000111001011101122211121121121111122211112121112121211111212221211212212111211111211122111111111111111111111111111", "positions_angstrom": [[6.052, 5.886, 9.811], [8.845, 9.677, 12.574], [1.971, 4.135, 11.003], [3.078, 0.338, 12.686], [7.17, 0.3, 10.136], [4.228, 0.771, 6.43], [3.615, 0.023, 8.785], [10.214, 5.944, 10.485], [8.544, 1.323, 6.546], [1.654, 8.799, 7.051], [7.317, 7.693, 6.528], [6.32, 3.353, 6.583], [7.821, 4.46, 11.336], [7.243, 3.121, 10.644], [10.498, 6.438, 8.972], [1.946, 3.471, 16.027], [8.24, 4.31, 12.903], [3.289, 8.769, 6.882], [4.272, 9.977, 7.4], [6.797, 5.718, 11.244], [8.513, 1.495, 12.786], [8.977, 8.064, 14.608], [1.027, 1.058, 6.262], [5.948, 2.942, 9.647], [3.034, 5.487, 8.448], [5.108, 1.773, 10.408], [7.544, 6.204, 7.17], [2.429, 7.482, 10.462], [8.376, 9.32, 8.411], [7.612, 0.204, 13.248], [4.561, 0.556, 17.093], [3.107, 3.1, 7.557], [0.102, 6.146, 7.392], [7.594, 2.522, 5.998], [7.888, 10.376, 6.131], [9.07, 4.823, 10.401], [9.104, 5.886, 6.863], [1.35, 9.315, 8.592], [2.012, 1.26, 12.005], [9.709, 0.369, 10.419], [0.817, 5.207, 11.413], [2.081, 4.222, 8.092], [1.308, 1.248, 7.867], [0.946, 4.78, 7.084], [2.177, 1.953, 5.484], [2.161, 2.89, 12.007], [8.712, 1.345, 8.191], [5.763, 0.348, 10.952], [7.343, 9.203, 7.131], [6.665, 4.953, 6.59], [3.964, 1.304, 15.853], [1.139, 9.95, 6.004], [6.199, 0.382, 12.552], [3.311, 6.288, 9.881], [8.544, 0.18, 9.315], [5.803, 9.532, 7.522], [6.145, 2.661, 8.061], [0.892, 7.412, 6.742], [7.179, 6.339, 8.749], [6.408, 3.099, 15.166], [1.512, 3.652, 9.511], [9.639, 0.567, 12.022], [2.012, 0.276, 8.979], [4.918, 3.121, 5.746], [3.297, 5.04, 10.978], [10.025, 1.533, 5.902], [1.834, 0.754, 10.467], [7.59, 8.671, 15.262], [5.377, 4.443, 9.523], [3.613, 2.255, 6.257], [4.825, 6.899, 9.815], [4.91, 9.534, 10.839], [2.698, 9.976, 23.557], [9.704, 8.304, 24.687], [0.965, 5.868, 23.079], [7.854, 5.446, 15.929], [9.789, 2.987, 22.523], [1.211, 1.913, 19.993], [9.714, 4.878, 23.584], [4.868, 4.513, 19.793], [5.906, 8.065, 20.844], [7.955, 7.059, 24.815], [5.064, 3.403, 17.916], [7.856, 1.155, 22.189], [6.202, 1.912, 24.261], [6.117, 5.373, 13.912], [0.917, 6.68, 21.122], [8.071, 0.725, 18.877], [4.931, 9.454, 17.074], [6.156, 0.972, 17.41], [4.445, 0.577, 24.094], [7.946, 0.576, 24.106], [6.202, 8.313, 24.68], [4.098, 9.035, 21.23], [3.035, 2.533, 20.549], [9.785, 1.96, 20.648], [10.35, 9.363, 20.84], [4.457, 9.499, 25.397], [10.308, 8.84, 17.892], [9.705, 1.908, 24.277], [8.737, 10.682, 20.62], [4.152, 0.568, 20.451], [2.125, 8.564, 21.019], [4.465, 5.871, 23.077], [4.504, 4.007, 21.993], [2.704, 1.912, 24.259], [9.751, 6.291, 19.121], [2.693, 7.405, 22.88], [3.738, 7.811, 17.668], [4.51, 1.443, 22.305], [8.624, 3.326, 17.89], [0.985, 8.753, 13.034], [2.723, 3.023, 22.552], [6.215, 4.885, 23.574], [0.95, 3.639, 18.935], [0.944, 0.574, 24.104], [6.195, 7.404, 22.875], [4.454, 7.057, 24.818], [6.347, 7.91, 14.606], [0.95, 9.494, 25.406], [6.004, 2.643, 20.355], [8.489, 5.296, 17.868], [7.944, 9.497, 25.406], [2.173, 10.517, 20.436], [2.714, 4.882, 23.576], [0.955, 7.053, 24.824], [8.001, 3.826, 22.116], [7.97, 5.869, 23.077], [0.975, 4.007, 21.969], [5.963, 10.204, 20.154], [0.8, 1.082, 18.176], [6.204, 9.977, 23.545], [6.856, 2.569, 18.516], [7.908, 8.772, 20.058], [1.305, 5.676, 18.678], [9.487, 7.504, 20.705], [6.236, 2.956, 22.473], [2.701, 8.308, 24.686], [3.809, 0.807, 18.504], [2.421, 7.778, 19.28], [1.082, 1.576, 22.328], [9.707, 7.401, 22.879], [9.698, 9.972, 23.56], [6.734, 9.606, 18.269], [4.97, 6.536, 14.531], [7.749, 4.101, 14.7], [10.649, 2.88, 16.952], [5.504, 7.862, 18.899], [3.22, 5.196, 19.098], [10.762, 6.317, 13.841], [9.183, 3.228, 15.196], [6.82, 4.863, 18.949], [2.409, 9.222, 16.822], [10.478, 5.101, 16.999], [4.824, 6.744, 16.358], [3.625, 5.178, 14.764], [9.68, 7.198, 11.443], [0.82, 9.999, 17.153], [10.574, 10.614, 15.735], [4.1, 3.358, 15.989], [3.985, 7.477, 13.397], [3.292, 8.856, 11.88], [0.527, 0.992, 12.636], [4.888, 6.256, 21.045], [7.84, 6.512, 21.216], [2.188, 6.51, 17.04], [10.093, 7.775, 13.152], [1.551, 5.416, 15.381], [7.697, 8.58, 16.861], [7.504, 10.245, 14.781]]}, "run_times": ["melt and quench of 2 cells with the learned potential PET-MAD, 64 runs (170 atoms): 2,502 to 6,261 s each on 4 vCPUs (AMD EPYC, Intel Xeon).", "r²SCAN relaxation, 128 runs (170 atoms): 121 to 1,230 s each on 16 vCPUs (AMD EPYC, Intel Xeon).", "HSE06 single point, 4 runs (170 atoms): 420 to 879 s each on 16 vCPUs (AMD EPYC)."]}